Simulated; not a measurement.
{"formula": "Ba6PdPtAg2", "space_group": "P2_1/c", "property": "plasma frequency and Fermi velocity", "method": {"name": "r²SCAN", "program": "The DFT code and BoltzTraP2 26.3.1", "known_error": "In our tests on 28 metals, its plasma frequencies missed the measured ones by 13% in the median and were mostly too high, most of all in the magnets Fe and FeSn, at 1.7 and 2.6 times the measured."}, "notes": ["BoltzTraP2 interpolated the bands from 4054 irreducible k-points. The sums over the Fermi surface are at 300 K, without spin–orbit coupling. The plasma frequency is Drude's, unscreened. All electrons are taken to have one mean free path λ, which isn't calculated. Correlations that make electrons heavier are left out."], "values": {"plasma_frequency_eV": 1.57, "rms_fermi_velocity_1e5_m_per_s": 2.51, "resistivity_times_mean_free_path_1e-16_ohm_m2": 53.8, "lowest_plasma_frequency_eV": 1.43, "highest_plasma_frequency_eV": 1.77, "resistivity_times_mean_free_path_along_best_axis_1e-16_ohm_m2": 42.2, "resistivity_times_mean_free_path_along_worst_axis_1e-16_ohm_m2": 65.9}, "structure": {"cell": {"a": 7.94, "b": 8.761, "c": 14.169, "beta": 123.72}, "sites": [["Ba", "4e", 0.1169, 0.1828, 0.4375], ["Ba", "4e", 0.2602, 0.6868, 0.4357], ["Ba", "4e", 0.3839, 0.0383, 0.2513], ["Pd", "2a", 0, 0, 0], ["Pt", "2d", 0.5, 0, 0.5], ["Ag", "4e", 0.2026, 0.1039, 0.7495]], "relaxed_in": "r²SCAN", "starting_structure": "a calculated one from the Alexandria database"}, "ground_state": {"method": "r²SCAN", "program": "dft", "energy_above_hull_meV_per_atom": 32, "magnetic_order": "none"}, "notes_on_the_results": {"notes": ["The plasma frequency is 1.77 eV along b, 1.48 at 6° from [10−1] and 1.43 at 26° from the normal to the bc plane, with a root mean square of 1.57. On their own k-mesh, these sums have 0.61 states per eV and atom at the Fermi level.", "The resistivity times λ is 42.2 × 10⁻¹⁶ Ω m² along b, 59.1 at 17° from c and 65.9 at 17° from the normal to the bc plane, with a harmonic mean of 53.8."]}, "run_times": {"this_property": ["r²SCAN single point with band energies, 18 runs (20 atoms, 60 k-points): from 33 s (bands at 78 k-points) to 5.7 min (bands at 534 k-points) on 16 vCPUs, summing to 49 min.", "BoltzTraP2, band interpolation and Boltzmann transport, 5 runs (20 atoms): from 2 s (11 bands, 33 irreducible k-points) to 9 s (12 bands, 1,416 irreducible k-points) on 4 vCPUs (Intel Xeon), summing to 22 s.", "BoltzTraP2, band interpolation and Boltzmann transport (20 atoms, 12 bands, 4,054 irreducible k-points): 42 s on 32 vCPUs (Intel Xeon).", "Together these used 13 vCPU-hours."]}}